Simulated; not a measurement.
{"formula": "MgMnF5", "space_group": "P-1", "property": "electric field gradients and quadrupole couplings", "method": {"name": "r²SCAN+U (U = 1.7 eV on Mn)", "program": "dft", "known_error": "In our tests on 74 crystals, none a known magnet or with a U, 83 quadrupole couplings lay typically 10% from the measured ones, but small ones can be far off, and in four salts with nearly degenerate d orbitals Fe's Mössbauer splittings were mostly 1.6 to 3 times too large."}, "notes": ["The gradients are for atoms at rest. Vzz is the tensor's principal value of largest size. A coupling is the size of eQVzz/h, for the isotope's tabulated quadrupole moment Q (Stone, IAEA, INDC(NDS)-0833, 2021). A site's number counts its element's sites in the structure's order.", "The gradients are those of the magnetic state, whose order, uneven filling of the orbitals or slight distortion can give a site a gradient or an asymmetry that the structure's symmetry forbids. Where it makes a site's atoms differ, the largest is given. An NQR line leaves out the hyperfine field of that order, which would split it.", "The remaining notes are on the crystal's structure and ground state.", "In our tests on five chlorides and bromides, the gap in r²SCAN with a U was up to 1.5 eV too narrow. We have tested no fluoride, whose gap may be several eV too narrow.", "r²SCAN+U can choose the wrong magnetic order, or give one to a crystal that really has none."], "caution": "The crystal's structure or ground state is in some doubt; see the notes after the results.", "structure": {"cell": {"a": 5.082, "b": 5.361, "c": 7.261, "alpha": 106.23, "beta": 97.05, "gamma": 109.43}, "sites": [["Mg", "2i", 0.4671, 0.2563, 0.7787], ["Mn", "1a", 0, 0, 0], ["Mn", "1g", 0, 0.5, 0.5], ["F", "2i", 0.1342, 0.8994, 0.7337], ["F", "2i", 0.1958, 0.3894, 0.6682], ["F", "2i", 0.2588, 0.8797, 0.11], ["F", "2i", 0.3012, 0.3429, 0.0405], ["F", "2i", 0.3343, 0.6798, 0.4276]], "relaxed_in": "r²SCAN+U (U = 1.7 eV on Mn)", "starting_structure": "a calculated one from the Materials Project"}, "values": {"sites": {"Mg": {"Vzz_1e21_V_per_m2": 1.4, "asymmetry": 0.19, "isotope": "25Mg", "quadrupole_coupling_size_MHz": 6.75, "highest_NQR_line_MHz": 2.01}, "Mn1": {"Vzz_1e21_V_per_m2": -6.64, "asymmetry": 0.36, "Vzz_axis": "at 89° to its shortest bond (to F)", "isotope": "55Mn", "quadrupole_coupling_size_MHz": 53.0, "highest_NQR_line_MHz": 15.5}, "Mn2": {"Vzz_1e21_V_per_m2": -4.72, "asymmetry": 0.31, "Vzz_axis": "at 88° to its shortest bond (to F)", "isotope": "55Mn", "quadrupole_coupling_size_MHz": 37.7, "highest_NQR_line_MHz": 11.1}, "F1": {"Vzz_1e21_V_per_m2": -6.73, "asymmetry": 0.32}, "F2": {"Vzz_1e21_V_per_m2": 12.4, "asymmetry": 0.15}, "F3": {"Vzz_1e21_V_per_m2": 13.3, "asymmetry": 0.08}, "F4": {"Vzz_1e21_V_per_m2": 9.11, "asymmetry": 0.74}, "F5": {"Vzz_1e21_V_per_m2": 11.4, "asymmetry": 0.27}}}, "ground_state": {"method": "r²SCAN+U", "program": "dft", "energy_above_hull_meV_per_atom": 34, "magnetic_order": "ferrimagnetic"}, "notes_on_the_results": {"notes": ["By Löwdin's projections, Mn1's d orbitals hold 4.84 electrons, and dxy + dx²−y² − (dxz + dyz)/2 − dz² is −0.53, with z along the axis of Vzz; Mn2's d orbitals hold 4.84 electrons, and dxy + dx²−y² − (dxz + dyz)/2 − dz² is −0.52, with z along the axis of Vzz. These counts move charge from anions to cations, so they compare only between sites with like neighbours, and to about 0.03 electron. A positive imbalance makes Vzz more positive, but uneven p orbitals, which aren't counted, often outweigh it.", "The remaining notes are on the crystal's structure and ground state.", "Learned potentials relaxed some other structures of this formula and put them higher, and DFT didn't calculate them, so one may still be lower.", "Its opposed Mn moments are equal, as in an antiferromagnet, and it counts as ferrimagnetic only because no symmetry relates their sites.", "The electrons with a U may settle in several states, and this is the lowest that a search found in this cell."]}, "run_times": {"this_property": ["r²SCAN+U single point with electric field gradients (14 atoms, 240 k-points, spin-polarised): 38 s on 16 vCPUs (AMD EPYC).", "r²SCAN+U single point (14 atoms, 240 k-points, spin-polarised): 34 s on 16 vCPUs (AMD EPYC).", "Together these used 19 vCPU-minutes."]}}